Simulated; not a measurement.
{"subject": "Segregation of O as an interstitial to the Σ5 (310)[001] symmetric tilt boundary of NiAl (CsCl type)", "series": ["Guests as interstitials at the Σ5 (310)[001] symmetric tilt boundary of NiAl (CsCl type), in which the guest changes", "O as an interstitial at the grain boundaries of NiAl (CsCl type), in which the boundary changes"], "method": "Plane-wave PAW r²SCAN, at a cutoff of 540 eV, with no spin–orbit coupling, zero-point energy or entropy. The periodic cell has 168 sites and one guest for every 0.78 nm² of the boundary, 8.6 Å from its images. Its size is fixed, and its second boundary, whose atoms are held, is 13.1 Å away. The learned potential PET-MAD proposed forms at the boundary from 66 starts. r²SCAN relaxed 8 of those forms, mostly the likeliest to be lowest. The perfect crystal, in a cell of 128 sites, was searched likewise. The potential also started the guest on the host's sites, with that atom pushed into a hole or onto the face, and in further holes. Forms that DFT found lower from those are included. Throughout, the perfect crystal included, the guest is an added atom. It may prefer another sort of site, which isn't compared here. A guest beside a vacancy wasn't tried, and a large one may lie lower there. Relaxations ran to 0.015 eV/Å, looser than the program's default, on 5 k-points with a Gaussian smearing of 0.25 eV. Each energy is a single point on 28 k-points, at a smearing of 0.15 eV, with a search for lower electronic states, extrapolated to no smearing. In those the program solves a few k-points and interpolates to the rest, which isn't its default, and the search's trials take a coarser mesh. The other cells' meshes are about as dense. The other methods are such single points on r²SCAN's lowest structures, scaled to their own volume of NiAl: PBEsol (510 eV, lengths × 0.9993) and RPBE (510 eV, lengths × 1.0186). Neighbours are an element's atoms up to 1.25 times as far as its nearest. A Bader charge is left out where the program warned that the basins are ill-defined. A segregation energy is a form's energy less that of the guest's lowest form in the perfect crystal, so a negative one means that the boundary binds it. Whether the guest would dissolve or precipitate isn't tested.", "known_errors": "In our tests on 6 cases in conducting compounds, twice the area moved the lowest segregation energy by 0.03 eV on average (3% of the mean size, and at most 0.05 eV), and the change in the work of separation by 0.02 eV on average (2% of the mean size, and at most 0.03 eV). Harder searches on other potentials found a form over 0.05 eV lower, in the bulk or at the boundary, in 1 of 20 random cases, and on the faces in 1 of 20. The wider cells were of NiAl, RuAl and TiN, the searches were in those, ZrN and TaN, and neither had a silicide or an antisite. An added guest in a conducting compound has many forms. ", "lab_check": "Too few measurements could be compared to pass or fail our segregation energies in conducting compounds. Against the only one, a loosely measured free energy in NiAl, r²SCAN bound the guest too strongly, by 438% of the measured size.", "clean_boundary": {"method": "r²SCAN", "crystal": "CsCl type", "sigma": 5, "disorientation_deg": 36.87, "energy_J_m2": 1.22, "excess_volume_A": 0.39, "work_of_separation_J_m2": 3.52, "roomiest_hole_radius_A": 2.18, "roomiest_hole_radius_in_the_bulk_A": 1.6, "repeat_in_coincidence_cells": 1, "found_by": "A search of 664 trials on interatomic potentials, ranked by the learned PET-MAD, varied the grains' slide, the boundary's number of atoms and its repeat, at the crystal's composition. r²SCAN relaxed the lowest candidates, and this is the lowest of those that ended soundly, or the simplest that ties with it."}, "in_the_perfect_crystal": [{"form": "interstitial", "r²SCAN": {"nearest_site_of_the_clean_cell_A": 1.59, "guest_to_neighbours_A": {"Al": [1.77, 1.77], "Ni": [1.92, 1.92]}, "guest_Voronoi_volume_A3": 8.4, "largest_move_of_the_host_A": 0.33, "guest_Bader_charge_e": -1.6}}], "at_the_boundary": [{"form": "interstitial, on the plane", "such_places_per_nm2": 3.86, "r²SCAN": {"nearest_site_of_the_clean_cell_A": 1.51, "guest_to_neighbours_A": {"Al": [1.78, 1.79, 1.79]}, "guest_Voronoi_volume_A3": 10.7, "largest_move_of_the_host_A": 0.26, "segregation_energy_eV": -2.1}}, {"form": "interstitial, on the plane", "such_places_per_nm2": 3.86, "r²SCAN": {"nearest_site_of_the_clean_cell_A": 1.59, "guest_to_neighbours_A": {"Al": [1.77, 1.77], "Ni": [2.0, 2.0]}, "guest_Voronoi_volume_A3": 9.3, "largest_move_of_the_host_A": 0.4, "segregation_energy_eV": -1.57}}, {"form": "interstitial, on the plane", "such_places_per_nm2": 3.86, "r²SCAN": {"nearest_site_of_the_clean_cell_A": 1.51, "guest_to_neighbours_A": {"Al": [1.93, 1.93, 1.93, 1.93], "Ni": [2.1]}, "guest_Voronoi_volume_A3": 9.2, "largest_move_of_the_host_A": 0.6, "guest_Bader_charge_e": -1.88, "segregation_energy_eV": -1.42}}, {"form": "interstitial, 0.9 Å from the plane", "such_places_per_nm2": 7.71, "r²SCAN": {"nearest_site_of_the_clean_cell_A": 1.57, "guest_to_neighbours_A": {"Al": [1.8, 1.8], "Ni": [1.89, 1.98]}, "guest_Voronoi_volume_A3": 9.9, "largest_move_of_the_host_A": 0.37, "segregation_energy_eV": -1.36}}, {"form": "interstitial, on the plane", "such_places_per_nm2": 3.86, "r²SCAN": {"nearest_site_of_the_clean_cell_A": 1.48, "guest_to_neighbours_A": {"Al": [1.77, 1.77], "Ni": [1.98, 1.98]}, "guest_Voronoi_volume_A3": 9.1, "largest_move_of_the_host_A": 0.3, "guest_Bader_charge_e": -1.59, "segregation_energy_eV": -1.28}}, {"form": "interstitial, on the plane", "such_places_per_nm2": 3.86, "r²SCAN": {"nearest_site_of_the_clean_cell_A": 1.72, "guest_to_neighbours_A": {"Al": [1.82, 1.82], "Ni": [2.03, 2.03]}, "guest_Voronoi_volume_A3": 9.8, "largest_move_of_the_host_A": 0.32, "segregation_energy_eV": -0.96}}], "lowest_form": {"segregation_energy_eV": {"r²SCAN": -2.1, "PBEsol": -1.88, "RPBE": -1.91}, "agreement": "The methods agree on the sign. In r²SCAN, PBEsol and RPBE the boundary binds the guest. They span 0.22 eV, or 10% of the largest."}, "cohesion": {"method": "The cell is parted at the weakest cut that was found for the clean boundary (others may be as weak) by 13 Å of vacuum, with a dipole correction, and relaxed. The change in the work of separation is the guest's energy on the faces less that in its lowest form at the boundary (Rice and Wang's measure), so a positive one strengthens it and a negative one embrittles it. This is ideal brittle parting, with no plasticity, and it matters only as far as the guest gathers there. r²SCAN relaxed 5 of the potential's forms on the faces.", "lab_check": "Too few measurements could be compared to pass or fail our changes to cohesion in conducting compounds. r²SCAN had the right sign for 0 of 2 guests that mechanical tests find to strengthen NiAl's boundaries, or for 2 of 2 with the guest left where the cut finds it. No other compound was checked.", "doubts": ["Some of these results are doubtful; see the notes after them."], "with_the_guest_in_its_lowest_form_on_or_just_under_either_face": {"form": "added, 0.8 Å beyond the outermost plane of a face that ends in Al and Ni, with an atom of Ni pushed out of its site", "r²SCAN": {"site_without_the_guest": {"neighbours": "6 Al at a mean 2.44 Å and 5 Ni at a mean 2.83 Å"}, "guest_to_the_pushed_atom_A": 3.88, "guest_off_that_site_A": 1.9, "guest_to_neighbours_A": {"Al": [1.83, 1.84, 1.85]}, "largest_move_of_the_host_but_for_the_pushed_atom_A": 2.4, "guest_Bader_charge_e": -1.82, "change_in_work_function_eV": -0.07, "segregation_energy_eV": -3.61}, "change_in_work_of_separation_eV_per_guest": {"r²SCAN": -1.51, "PBEsol": -1.6, "RPBE": -1.39}, "at_this_coverage": {"r²SCAN": {"J_m2": -0.31, "percent_of_the_clean_work": -8.8}}, "agreement": "The methods agree on the sign. In r²SCAN, PBEsol and RPBE it lowers the work of separation of the boundary. They span 0.21 eV, or 13% of the largest."}, "with_the_guest_left_where_that_cut_finds_it": {"form": "added, 1.0 Å beneath the outermost plane of a face that ends in Ni, though open to the vacuum", "r²SCAN": {"guest_to_neighbours_A": {"Al": [1.88, 1.89], "Ni": [2.01, 2.01]}, "largest_move_of_the_host_A": 0.33, "guest_Bader_charge_e": -1.51, "change_in_work_function_eV": 0.0, "segregation_energy_eV": -2.17}, "change_in_work_of_separation_eV_per_guest": {"r²SCAN": -0.07, "PBEsol": -0.17, "RPBE": -0.03}, "at_this_coverage": {"r²SCAN": {"J_m2": -0.01, "percent_of_the_clean_work": -0.4}}, "agreement": "In r²SCAN and PBEsol it lowers the work of this parting, which isn't the easiest. In RPBE the value is within 0.05 eV of zero. They span 0.14 eV, or 82% of the largest."}, "notes_on_the_results": {"doubts": ["In r²SCAN, on the faces, the cell without the guest is magnetic, which may be an artefact."]}}, "structure": {"about": "The lowest form at the boundary, relaxed in r²SCAN, in Å, from the guest outwards. The boundary is normal to z.", "cell": [[8.591, 0.0, 0.0], [0.0, 9.056, 0.0], [0.0, 0.0, 26.144]], "atoms": "O 0.00 0.00 0.00; Al 0.00 -1.78 0.03; Al 0.00 1.24 -1.29; Al 0.00 1.22 1.31; Ni -1.59 -0.69 -2.10; Ni 1.59 -0.69 -2.10; Ni -1.58 -0.70 2.14; Ni 1.59 -0.70 2.14; Al -2.90 -1.52 0.02; Al 2.90 -1.52 0.02; Ni -1.45 2.94 0.02; Ni 1.45 2.94 0.02; Al -2.89 1.19 -1.26; Al 2.90 1.19 -1.26; Al -2.89 1.18 1.29; Al 2.90 1.18 1.29; Al 0.00 -2.43 -2.89; Ni -1.48 -3.30 -1.18; Ni 1.48 -3.30 -1.19; Al 0.00 -2.44 2.92; Ni -1.48 -3.31 1.22; Ni 1.48 -3.31 1.22; Al 0.00 0.23 -3.83; Al 0.00 0.22 3.86; Ni -1.44 2.09 -2.95; Ni 1.44 2.09 -2.95; Ni -1.44 2.08 2.98; Ni 1.44 2.08 2.98; Al 0.00 3.91 -1.83; Al 0.00 3.90 1.87; Ni -4.29 -0.70 -2.02; Ni -4.29 -0.71 2.06; Al -2.89 -2.49 -2.95; Al 2.89 -2.49 -2.95; Al -2.88 0.27 -3.88; Al 2.88 0.27 -3.88; Al -2.89 -2.50 2.98; Al 2.89 -2.50 2.98; Al -2.88 0.26 3.91; Al 2.88 0.26 3.91; Al -2.87 3.87 -1.87; Al 2.87 3.87 -1.87; Al -2.87 3.86 1.91; Al 2.87 3.86 1.91; Ni -4.29 2.91 0.02; Ni -1.44 -1.57 -4.74; Ni 1.44 -1.57 -4.75; Ni -1.44 -1.58 4.78; Ni 1.44 -1.58 4.78; Ni -4.29 -3.33 -1.17; Ni -4.29 -3.34 1.20; Al 0.00 2.98 -4.72; Al 0.00 2.97 4.76; Ni -4.29 2.12 -2.99; Ni -4.29 2.11 3.02; Ni -1.42 -4.30 -3.73; Ni 1.42 -4.30 -3.73; Ni -1.42 -4.31 3.76; Ni 1.42 -4.31 3.76; Ni -1.42 1.17 -5.68; Ni 1.42 1.17 -5.68; Ni -1.42 1.17 5.71; Ni 1.42 1.17 5.71; Al -2.85 2.98 -4.74; Al 2.85 2.98 -4.74; Al -2.85 2.97 4.78; Al 2.85 2.97 4.78; Al 0.00 -3.39 -5.58; Al 0.00 -3.40 5.61; Al 0.00 -0.66 -6.53; Ni -4.29 -1.57 -4.75; Al 0.00 -0.66 6.57; Ni -4.29 -1.58 4.78; Al -2.86 -3.40 -5.60; Al 2.86 -3.40 -5.60; Ni -4.30 -4.31 -3.75; Al 2.86 -0.65 -6.54; Al -2.86 -0.65 -6.54; Al -2.86 -3.41 5.63; Ni -4.29 -4.32 3.79; Al 2.86 -3.41 5.63; Al -2.86 -0.66 6.58; Al 2.86 -0.66 6.58; Ni -4.30 1.19 -5.69; Ni -4.30 1.18 5.72; Ni 1.42 3.87 -6.53; Ni -1.42 3.87 -6.53; Ni -1.42 3.87 6.57; Ni 1.42 3.87 6.57; Al 0.00 2.09 -7.48; Al 0.00 2.08 7.51; Ni 1.43 -2.48 -7.39; Ni -1.43 -2.48 -7.39; Ni 1.43 -2.49 7.42; Ni -1.43 -2.49 7.42; Al 2.86 2.09 -7.48; Al -2.86 2.09 -7.48; Al 2.86 2.08 7.51; Al -2.86 2.08 7.51; Ni 1.43 0.26 -8.34; Ni -1.43 0.26 -8.34; Ni 1.43 0.26 8.38; Ni -1.43 0.26 8.38; Ni -4.30 3.87 -6.54; Ni -4.30 3.86 6.57; Ni -4.30 -2.48 -7.39; Ni 4.30 -2.49 7.42; Al 0.00 -1.56 -9.21; Al 0.00 -4.29 -8.33; Al 0.00 -1.56 9.24; Ni 4.30 0.27 -8.34; Al 0.00 -4.29 8.36; Ni 4.30 0.26 8.37; Al 2.86 -1.56 -9.21; Al -2.87 -1.56 -9.21; Al 2.86 -4.29 -8.33; Al -2.86 -4.29 -8.33; Al 2.86 -1.56 9.24; Al -2.87 -1.56 9.24; Al 2.86 -4.29 8.36; Al -2.86 -4.29 8.36; Ni 1.43 3.00 -9.33; Ni -1.43 3.00 -9.33; Ni -1.43 2.99 9.36; Ni 1.43 2.99 9.36; Al 0.00 1.16 -10.15; Al 0.00 1.16 10.18; Al 2.86 1.16 -10.15; Al -2.86 1.16 -10.15; Al 2.86 1.16 10.18; Al -2.87 1.16 10.18; Ni 4.30 3.00 -9.33; Ni 4.29 2.99 9.36; Ni 1.43 -3.41 -10.09; Ni -1.43 -3.41 -10.09; Ni 1.43 -3.41 10.12; Ni -1.43 -3.41 10.12; Ni 1.43 -0.61 -11.05; Ni -1.43 -0.61 -11.05; Ni 1.43 -0.61 11.08; Ni -1.43 -0.61 11.08; Ni 4.29 -3.41 -10.09; Ni 4.29 -3.41 10.12; Al 0.00 3.88 -11.20; Ni 4.29 -0.61 -11.05; Al 0.00 3.88 11.23; Ni 4.29 -0.61 11.08; Al 0.00 -2.47 -11.78; Al 0.00 -2.47 11.81; Ni 1.43 2.02 -11.88; Ni -1.43 2.02 -11.88; Ni 1.43 2.02 11.91; Ni -1.43 2.02 11.91; Al 2.86 3.88 -11.20; Al -2.87 3.88 -11.20; Al 2.86 3.88 11.23; Al -2.87 3.88 11.23; Al 2.86 -2.47 -11.78; Al -2.87 -2.47 -11.78; Al 2.86 -2.47 11.81; Al -2.87 -2.47 11.81; Ni 4.29 2.02 -11.88; Ni 4.29 2.02 11.91; Al 0.00 0.22 -13.06; Al 2.86 0.22 -13.06; Al -2.87 0.22 -13.06; Ni 1.43 -4.17 -13.06; Ni -1.43 -4.17 -13.06; Ni 4.29 -4.17 -13.06"}, "run_times": ["relaxations with the learned potential PET-MAD, which propose the guest's sites, 4 runs (128 to 168 atoms): 183 to 384 s each on 16 vCPUs (AMD EPYC).", "r²SCAN relaxation, 13 runs (128 to 169 atoms): 140 to 507 s each on 8 vCPUs (AMD EPYC).", "r²SCAN single point, with a search for lower electronic states, in the DFT code, 7 runs (128 to 169 atoms): 41 to 118 s each on one H100.", "r²SCAN single point, with a search for lower electronic states, in the DFT code, 5 runs (129 to 169 atoms): 42 to 97 s each on one H200.", "PBEsol stresses of the perfect crystal, for its lattice, in the DFT code (2 atoms): 5 s on 16 vCPUs (AMD EPYC).", "PBEsol single point, with a search for lower electronic states, in the DFT code, 3 runs (128 to 168 atoms): 19 to 38 s each on one H200.", "RPBE stresses of the perfect crystal, for its lattice, in the DFT code (2 atoms): 7 s on 16 vCPUs (AMD EPYC).", "RPBE single point, with a search for lower electronic states, in the DFT code, 3 runs (129 to 168 atoms): 21 to 47 s each on one H200.", "RPBE single point, with a search for lower electronic states, in the DFT code, 4 runs (128 to 169 atoms): 23 to 50 s each on one H100.", "PBEsol single point, with a search for lower electronic states, in the DFT code, 4 runs (168 to 169 atoms): 25 to 43 s each on one H100.", "r²SCAN relaxation, 8 runs (168 to 169 atoms): 27 to 54 s each on one H100."]}